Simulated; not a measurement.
{"material": "PtSn₂ on GaN(0001)", "family": "contacts to nitride semiconductors", "design": {"semiconductor": "GaN", "face": "(0001)", "contact": "PtSn2"}, "name": "PtSn₂ on GaN(0001)", "semiconductor": "GaN", "semiconductor_face": "(0001)", "contact": "PtSn2", "contact_structure": "relaxed from COD 1539835", "contact_space_group": "Fm-3m", "spin": "none, so any magnetic order is left out", "terminating_element": null, "segregated_element": null, "method": "Periodic cells of alternating semiconductor and contact, each with two interfaces and its own orientation of the contact, which takes the strain. The learned potential PET-MAD chose each cell's endings and arrangement. Our DFT code then relaxed all but the semiconductor's middle in r²SCAN (PAW, 480 eV). A barrier joins r²SCAN's Fermi level to the bulk's HSE06 band edges through the electrostatic potential in that middle, with spin–orbit coupling in the valence edge. It is the named face's, and the interface energy is the mean of that face's and the opposite one's. The interface energy is against the bulk semiconductor and the strained contact, whose strain energy is the learned potential's, at the chemical potentials given, which are in the middle of any range that is left free, and against the pure element for any added atoms. That with no reservoir has each cell at the potentials that favour it least, of those that the two crystals allow. A relaxation has settled once its forces are under 0.12 eV/Å and the next step promises under 0.03 eV, or once they are under 0.35 eV/Å and two steps have gained under 0.03 eV.", "check_against_measurements": {"summary": "This method failed its comparison with measurements on such contacts. Against published electron barriers of 13 contacts on GaN and AlN, it was 1.16 eV off (root mean square), though studies of n-type and p-type layers differ by more than that among themselves. Within one study, the difference between two contacts was 1.00 eV off, which is worse than the 0.42 eV of predicting none. AlGaN₂, BN, most compounds and interface energies are unchecked. That comparison came before the search was made to favour stoichiometric faces, and a rerun of most of its cases was still worse than predicting none. The calculated gaps of GaN and AlN are 3.15 and 5.61 eV, against a measured 3.43 (Liu et al., MRS Proceedings) and 6.02 (Physical Review B 82, 075208, 2010). So these values are this method's, and aren't known to be a real contact's.", "properties": {}}, "notes": ["with one cell, the barrier is that of the arrangement found, and another search could give a different one", "on this polar face the barrier is rough, as the potential's slope in the semiconductor's middle is followed in a straight line to the face", "every interface is clean and at 0 K; the search lets the outer 3 to 4 Å of each crystal mix, which for a reactive metal can take up most or all of the contact, as that may be only 11 Å thick", "the search is short and can miss the lowest arrangement, and the barriers have no image lowering or band bending", "the k-mesh is shifted to leave out the zone's centre, so states at a band's very edge aren't sampled; a negative barrier means that the Fermi level lies in the band, and its size is rough", "VASP supplied the band edges' small steps from the k-mesh to the true extrema, and the spin–orbit shift", "in choosing the cells, any more or less N than a stoichiometric face has was priced at whichever end of the semiconductor's range of chemical potentials favours it least", "the search could add or remove outer atoms, so the element that meets the contact needn't be the one that usually ends this face"], "electron_barrier_eV": 1.14, "hole_barrier_eV": 2.01, "hse06_band_gap_eV": 3.15, "interface_energy_J_per_m2": 1.52, "interface_energy_with_no_reservoir_J_per_m2": 1.63, "values_are": "means over the cells", "cells_without_a_result": 0, "barrier_standard_error_eV": 0.27, "barrier_standard_error_is": "from the 0.27 eV by which such a contact's cells usually scatter", "chemical_potentials_against_the_elements_eV": {"Ga": -0.65, "N": -0.65, "Pt": -0.78, "Sn": -0.39}, "cells": [{"contact_face": "(111)", "contact_strains_percent": [6.3, 6.3], "area_angstrom2": 61.6, "formula": "Ga63N63Pt12Sn22", "electron_barrier_eV": 1.14, "hole_barrier_eV": 2.01, "interface_energy_J_per_m2": 1.52, "rough_electron_barrier_at_the_opposite_face_eV": 1.64, "k_mesh": [4, 4, 1], "largest_force_eV_per_angstrom": 0.064, "relaxation_settled": true, "thickest_mixed_layer_angstrom": 0.0, "contact_atoms": 34, "contact_atoms_over_3.6_angstrom_from_the_semiconductors": 19, "structure_from_the_learned_potential": {"lattice_angstrom": [[-1.594, 8.284, 0.0], [-6.377, -5.523, 0.0], [1.579, 0.941, 36.577]], "species": ["Sn", "Pt", "Pt", "Pt", "Sn", "Sn", "Sn", "Sn", "N", "N", "N", "N", "N", "N", "N", "Ga", "Ga", "Ga", "Ga", "Ga", "Ga", "Ga", "N", "N", "N", "N", "N", "N", "N", "Ga", "Ga", "Ga", "Ga", "Ga", "Ga", "Ga", "N", "N", "N", "N", "N", "N", "N", "Ga", "Ga", "Ga", "Ga", "Ga", "Ga", "Ga", "N", "N", "N", "N", "N", "N", "N", "Ga", "Ga", "Ga", "Ga", "Ga", "Ga", "Ga", "N", "N", "N", "N", "N", "N", "N", "Ga", "Ga", "Ga", "Ga", "Ga", "Ga", "Ga", "N", "N", "N", "N", "N", "N", "N", "Ga", "Ga", "Ga", "Ga", "Ga", "Ga", "Ga", "N", "N", "N", "N", "N", "N", "N", "Ga", "Ga", "Ga", "Ga", "Ga", "Ga", "Ga", "N", "Ga", "N", "N", "N", "N", "N", "N", "Ga", "Ga", "Ga", "Ga", "Ga", "Ga", "N", "N", "N", "Ga", "Ga", "Ga", "N", "N", "N", "Ga", "N", "Ga", "Ga", "Ga", "Sn", "Sn", "Pt", "Pt", "Pt", "Sn", "Sn", "Sn", "Sn", "Sn", "Sn", "Pt", "Pt", "Pt", "Sn", "Sn", "Sn", "Sn", "Sn", "Sn", "Pt", "Pt", "Pt", "Sn", "Sn", "Sn"], "cartesian_positions_angstrom": [[-1.59, -0.921, -13.874], [-2.981, 4.872, -12.943], [-5.911, -5.03, -12.942], [-3.848, 0.152, -12.945], [-4.774, 2.763, -12.763], [-1.638, 2.34, -12.771], [-6.712, 0.265, -12.769], [-4.384, -2.596, -12.771], [-3.175, 5.464, -10.764], [-7.921, 2.797, -10.762], [-3.24, 0.021, -10.764], [-1.582, 2.705, -10.648], [-6.426, 0.021, -10.646], [-4.735, -2.725, -10.648], [-4.779, 2.762, -10.605], [-1.59, -0.92, -10.237], [-1.618, 4.573, -10.043], [-6.334, -3.692, -10.043], [-4.789, -0.88, -10.044], [-3.195, 1.805, -10.012], [-4.742, 4.612, -10.011], [-6.398, 1.868, -10.01], [-1.592, -0.92, -8.198], [-6.364, -3.679, -8.092], [-1.595, 4.593, -8.092], [-4.787, -0.912, -8.092], [-6.381, 1.844, -8.072], [-3.185, 1.834, -8.073], [-4.774, 4.607, -8.073], [-0.019, -0.003, -7.474], [-3.179, 5.544, -7.474], [-3.171, -0.016, -7.474], [-4.778, -2.755, -7.452], [-1.588, 2.758, -7.452], [-6.38, -0.0, -7.452], [-4.78, 2.762, -7.445], [-4.781, -2.76, -5.502], [-6.376, -0.0, -5.502], [-3.182, -0.006, -5.516], [-4.781, 2.761, -5.497], [-0.007, -0.001, -5.516], [-1.592, 2.761, -5.502], [-3.184, 5.53, -5.516], [-6.375, -3.683, -4.87], [-1.594, 4.603, -4.87], [-4.779, -0.919, -4.87], [-6.38, 1.843, -4.871], [-1.593, -0.92, -4.866], [-3.186, 1.836, -4.871], [-4.777, 4.606, -4.871], [-6.377, -3.682, -2.917], [-1.594, 4.602, -2.917], [-4.783, -0.92, -2.917], [-6.377, 1.841, -2.917], [-1.594, -0.92, -2.917], [-3.188, 1.841, -2.917], [-4.783, 4.602, -2.917], [-4.783, -2.761, -2.277], [-6.377, 0.0, -2.277], [-3.188, 0.0, -2.277], [-4.783, 2.761, -2.277], [0.0, 0.0, -2.277], [-1.594, 2.761, -2.277], [-3.188, 5.522, -2.277], [-4.783, -2.761, -0.32], [-6.377, 0.0, -0.32], [-3.188, 0.0, -0.32], [-4.783, 2.761, -0.32], [0.0, 0.0, -0.32], [-1.594, 2.761, -0.32], [-3.188, 5.522, -0.32], [-6.377, -3.682, 0.32], [-1.594, 4.602, 0.32], [-4.783, -0.92, 0.32], [-6.377, 1.841, 0.32], [-1.594, -0.92, 0.32], [-3.188, 1.841, 0.32], [-4.783, 4.602, 0.32], [-6.377, -3.682, 2.277], [-1.594, 4.602, 2.277], [-4.783, -0.92, 2.277], [-6.377, 1.841, 2.277], [-1.594, -0.92, 2.277], [-3.188, 1.841, 2.277], [-4.783, 4.602, 2.277], [-4.783, -2.761, 2.917], [-6.377, 0.0, 2.917], [-3.188, 0.0, 2.917], [-4.783, 2.761, 2.917], [0.0, 0.0, 2.917], [-1.594, 2.761, 2.917], [-3.188, 5.522, 2.917], [-4.784, -2.774, 4.882], [-6.389, 0.004, 4.882], [-3.179, 0.007, 4.882], [-4.778, 2.76, 4.874], [-0.002, -0.001, 4.878], [-1.598, 2.766, 4.874], [-3.193, 5.518, 4.874], [-6.393, -3.684, 5.502], [-1.609, 4.598, 5.513], [-4.783, -0.92, 5.468], [-6.372, 1.855, 5.501], [-1.587, -0.933, 5.503], [-3.186, 1.855, 5.513], [-4.774, 4.592, 5.512], [-4.785, -0.921, 7.42], [-0.001, 0.0, 8.094], [-1.628, 4.597, 7.483], [-3.178, 1.869, 7.485], [-4.766, 4.576, 7.483], [-6.367, 1.867, 7.47], [-1.577, -0.945, 7.471], [-6.409, -3.687, 7.47], [-6.396, 0.007, 8.002], [-3.176, 0.01, 8.002], [-4.783, -2.779, 8.001], [-3.208, 5.516, 8.165], [-4.772, 2.749, 8.167], [-1.592, 2.779, 8.168], [-6.406, -0.005, 9.925], [-4.771, -2.781, 9.923], [-3.184, 0.023, 9.926], [-6.409, 1.747, 10.702], [-1.662, -0.852, 10.694], [-6.285, -3.66, 10.704], [-4.776, 2.712, 10.193], [-3.241, 5.534, 10.192], [-1.561, 2.793, 10.195], [-4.788, -0.922, 10.425], [-0.002, -0.001, 10.095], [-3.141, 1.776, 10.82], [-1.569, 4.68, 10.82], [-4.871, 4.589, 10.819], [-6.392, -5.521, 13.272], [-4.783, -0.911, 12.984], [-7.346, 0.151, 13.128], [-2.586, 0.779, 13.135], [-4.445, -3.668, 13.125], [-0.956, 2.986, 13.88], [-3.702, 5.964, 13.877], [-4.923, 2.107, 13.88], [-7.333, 0.118, 15.881], [-2.624, 0.784, 15.883], [-6.004, 4.665, 15.878], [-3.762, 6.334, 16.647], [-5.203, 1.884, 16.651], [-6.999, -2.654, 16.651], [-4.785, -0.903, 17.47], [-7.972, 2.775, 17.364], [-3.196, 3.694, 17.365], [-3.699, 6.522, 19.391], [-5.385, 1.852, 19.394], [-6.87, -2.793, 19.394], [-4.788, -0.902, 20.157], [-7.979, 2.78, 20.062], [-3.195, 3.703, 20.052], [-7.493, -0.129, 21.021], [-2.763, 1.06, 21.018], [-5.694, 4.65, 21.024]]}, "structure_relaxed_in_r2scan": {"lattice_angstrom": [[-1.594, 8.284, 0.0], [-6.377, -5.523, 0.0], [1.572, 0.917, 36.528]], "species": ["Sn", "Pt", "Pt", "Pt", "Sn", "Sn", "Sn", "Sn", "N", "N", "N", "N", "N", "N", "N", "Ga", "Ga", "Ga", "Ga", "Ga", "Ga", "Ga", "N", "N", "N", "N", "N", "N", "N", "Ga", "Ga", "Ga", "Ga", "Ga", "Ga", "Ga", "N", "N", "N", "N", "N", "N", "N", "Ga", "Ga", "Ga", "Ga", "Ga", "Ga", "Ga", "N", "N", "N", "N", "N", "N", "N", "Ga", "Ga", "Ga", "Ga", "Ga", "Ga", "Ga", "N", "N", "N", "N", "N", "N", "N", "Ga", "Ga", "Ga", "Ga", "Ga", "Ga", "Ga", "N", "N", "N", "N", "N", "N", "N", "Ga", "Ga", "Ga", "Ga", "Ga", "Ga", "Ga", "N", "N", "N", "N", "N", "N", "N", "Ga", "Ga", "Ga", "Ga", "Ga", "Ga", "Ga", "N", "Ga", "N", "N", "N", "N", "N", "N", "Ga", "Ga", "Ga", "Ga", "Ga", "Ga", "N", "N", "N", "Ga", "Ga", "Ga", "N", "N", "N", "Ga", "N", "Ga", "Ga", "Ga", "Sn", "Sn", "Pt", "Pt", "Pt", "Sn", "Sn", "Sn", "Sn", "Sn", "Sn", "Pt", "Pt", "Pt", "Sn", "Sn", "Sn", "Sn", "Sn", "Sn", "Pt", "Pt", "Pt", "Sn", "Sn", "Sn"], "cartesian_positions_angstrom": [[-1.525, -0.884, -13.872], [-3.089, 4.915, -12.905], [-5.88, -4.967, -12.923], [-3.807, 0.14, -12.942], [-4.785, 2.728, -12.76], [-1.633, 2.397, -12.786], [-6.711, 0.187, -12.788], [-4.338, -2.597, -12.758], [-3.188, 5.476, -10.715], [-7.929, 2.799, -10.741], [-3.236, 0.019, -10.742], [-1.584, 2.713, -10.653], [-6.434, 0.012, -10.656], [-4.734, -2.722, -10.642], [-4.782, 2.756, -10.602], [-1.594, -0.915, -10.223], [-1.629, 4.577, -10.043], [-6.338, -3.69, -10.053], [-4.791, -0.878, -10.047], [-3.192, 1.804, -10.016], [-4.75, 4.608, -10.001], [-6.408, 1.862, -10.02], [-1.595, -0.918, -8.18], [-6.367, -3.676, -8.093], [-1.598, 4.592, -8.087], [-4.792, -0.91, -8.09], [-6.383, 1.842, -8.072], [-3.188, 1.836, -8.07], [-4.781, 4.602, -8.06], [-0.019, -0.002, -7.479], [-3.183, 5.543, -7.476], [-3.176, -0.014, -7.477], [-4.783, -2.754, -7.455], [-1.59, 2.757, -7.455], [-6.385, -0.0, -7.455], [-4.784, 2.758, -7.445], [-4.783, -2.76, -5.501], [-6.378, -0.0, -5.5], [-3.185, -0.006, -5.514], [-4.783, 2.76, -5.494], [-0.007, 0.0, -5.515], [-1.594, 2.76, -5.501], [-3.186, 5.529, -5.513], [-6.377, -3.683, -4.873], [-1.596, 4.603, -4.873], [-4.782, -0.919, -4.873], [-6.382, 1.842, -4.874], [-1.594, -0.92, -4.871], [-3.188, 1.836, -4.874], [-4.78, 4.606, -4.875], [-6.377, -3.682, -2.917], [-1.594, 4.602, -2.917], [-4.783, -0.92, -2.917], [-6.377, 1.841, -2.917], [-1.594, -0.92, -2.917], [-3.188, 1.841, -2.917], [-4.783, 4.602, -2.917], [-4.783, -2.761, -2.277], [-6.377, 0.0, -2.277], [-3.188, 0.0, -2.277], [-4.783, 2.761, -2.277], [0.0, 0.0, -2.277], [-1.594, 2.761, -2.277], [-3.188, 5.522, -2.277], [-4.783, -2.761, -0.32], [-6.377, 0.0, -0.32], [-3.188, 0.0, -0.32], [-4.783, 2.761, -0.32], [0.0, 0.0, -0.32], [-1.594, 2.761, -0.32], [-3.188, 5.522, -0.32], [-6.377, -3.682, 0.32], [-1.594, 4.602, 0.32], [-4.783, -0.92, 0.32], [-6.377, 1.841, 0.32], [-1.594, -0.92, 0.32], [-3.188, 1.841, 0.32], [-4.783, 4.602, 0.32], [-6.377, -3.682, 2.277], [-1.594, 4.602, 2.277], [-4.783, -0.92, 2.277], [-6.377, 1.841, 2.277], [-1.594, -0.92, 2.277], [-3.188, 1.841, 2.277], [-4.783, 4.602, 2.277], [-4.783, -2.761, 2.917], [-6.377, 0.0, 2.917], [-3.188, 0.0, 2.917], [-4.783, 2.761, 2.917], [0.0, 0.0, 2.917], [-1.594, 2.761, 2.917], [-3.188, 5.522, 2.917], [-4.773, -2.781, 4.874], [-6.378, -0.006, 4.874], [-3.167, 0.001, 4.878], [-4.768, 2.747, 4.866], [0.008, -0.01, 4.873], [-1.59, 2.755, 4.867], [-3.184, 5.51, 4.871], [-6.384, -3.691, 5.505], [-1.596, 4.585, 5.514], [-4.769, -0.928, 5.475], [-6.36, 1.842, 5.505], [-1.577, -0.941, 5.513], [-3.176, 1.846, 5.529], [-4.767, 4.577, 5.513], [-4.757, -0.932, 7.41], [0.036, -0.008, 8.094], [-1.599, 4.57, 7.471], [-3.161, 1.854, 7.494], [-4.757, 4.548, 7.468], [-6.346, 1.843, 7.457], [-1.56, -0.963, 7.48], [-6.386, -3.698, 7.457], [-6.37, -0.016, 8.021], [-3.163, -0.001, 8.037], [-4.763, -2.788, 8.017], [-3.189, 5.469, 8.137], [-4.765, 2.725, 8.194], [-1.564, 2.754, 8.195], [-6.358, -0.042, 9.922], [-4.743, -2.784, 9.92], [-3.137, 0.002, 9.972], [-6.407, 1.688, 10.791], [-1.577, -0.938, 10.512], [-6.232, -3.68, 10.782], [-4.774, 2.684, 10.202], [-3.215, 5.458, 10.152], [-1.522, 2.768, 10.199], [-4.754, -0.944, 10.5], [0.046, -0.018, 10.075], [-3.114, 1.782, 10.872], [-1.521, 4.656, 10.83], [-4.883, 4.552, 10.824], [-6.675, -5.394, 13.358], [-4.675, -0.806, 13.053], [-7.371, 0.36, 13.058], [-2.786, 1.185, 13.299], [-4.648, -3.624, 13.099], [-0.977, 3.202, 13.869], [-3.799, 5.798, 13.941], [-5.212, 2.206, 13.89], [-7.399, 0.217, 15.852], [-2.629, 0.951, 15.972], [-6.143, 4.66, 15.879], [-3.846, 6.372, 16.665], [-5.236, 1.944, 16.676], [-7.071, -2.476, 16.694], [-4.811, -0.831, 17.398], [-8.037, 2.802, 17.354], [-3.273, 3.772, 17.405], [-3.733, 6.563, 19.381], [-5.381, 1.834, 19.396], [-6.877, -2.722, 19.384], [-4.782, -0.89, 20.095], [-7.933, 2.852, 20.018], [-3.219, 3.674, 20.09], [-7.571, -0.074, 21.029], [-2.694, 1.039, 20.98], [-5.727, 4.676, 21.001]]}}], "notes_on_the_results": {"notes": ["the search could add or remove atoms at the chemical potentials given, as if from a reservoir, and the interface energy includes what that gained; had the two crystals been their only source, with pure elements left over, the same cells would give 1.63 J/m², or less if those elements reacted in turn"]}, "run_times": ["structure search with the learned potential PET-MAD (160 atoms): 937 s on 16 vCPUs (AMD EPYC).", "r²SCAN relaxation in our DFT code (160 atoms): 274 s on 16 vCPUs (AMD EPYC).", "r²SCAN single point in our DFT code (160 atoms): 1,371 s on 16 vCPUs (Intel Xeon)."]}